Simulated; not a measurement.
{"formula": "MgZn3Ga2", "space_group": "Immm", "property": "relaxed structure and formation energy", "method": {"name": "r²SCAN", "program": "dft", "known_error": "On alloys and other crystals with few anions or none in our tests, it missed measured formation enthalpies by 0.05 eV per atom and volumes by 1.5% on average. Its competing phases and elements may have used any of our builds. Put on one zero, their energies agreed within 0.13 meV per atom in nine of ten, but about one magnetic run in fifty ended in another state."}, "notes": ["A learned potential took the relaxation's first steps, and DFT finished it. No distortion of lower symmetry was looked for, except any that an order of spins or orbitals brings, so the crystal may be unstable against one.", "The hull is built from a list of measured and predicted phases of these elements, in the same method. Most of those were relaxed by a learned potential and then loosely by DFT, which in a few left the potential's cell as it was.", "The states at the Fermi level are averaged over about 0.1 eV.", "A label such as Zn1 counts that element's sites, in the structure's order.", "The formation energy is relative to hcp Mg, hcp Zn and α-Ga.", "Our list of phases has no other structure of this formula, so none was compared."], "structure": {"cell": {"a": 4.077, "b": 7.953, "c": 12.464}, "sites": [["Mg", "4i", 0, 0, 0.1323], ["Zn", "4g", 0, 0.3427, 0], ["Zn", "8l", 0, 0.2208, 0.3158], ["Ga", "4h", 0, 0.3431, 0.5], ["Ga", "4j", 0.5, 0, 0.3111]], "relaxed_in": "r²SCAN", "before_relaxation": {"source": "a calculated one from the Alexandria database", "space_group": "Immm", "cell": {"a": 4.07, "b": 8.218, "c": 12.675}, "sites": [["Mg", "4i", 0, 0, 0.1363], ["Zn", "4g", 0, 0.3445, 0], ["Zn", "8l", 0, 0.2238, 0.3163], ["Ga", "4h", 0, 0.3465, 0.5], ["Ga", "4j", 0.5, 0, 0.3126]]}}, "values": {"formation_energy_eV_per_atom": -0.05, "energy_above_hull_meV_per_atom": 36, "cohesive_energy_eV_per_atom": 2.02, "band_gap_eV": 0.0, "states_at_fermi_level_per_eV_per_atom": 0.26, "unenhanced_sommerfeld_coefficient_mJ_per_K2_per_mol_of_atoms": 0.6, "density_g_per_cm3": 5.91, "volume_Å3_per_atom": 16.84, "magnetic_order": "none", "dimensions_of_bonding": 3, "is_polar": false, "nearest_neighbours_Å": {"Zn–Ga": 2.49, "Zn–Zn": 2.5, "Mg–Zn": 2.88}, "neighbours": {"Mg": "8 Zn (2 at 2.88, 4 at 3.08 and 2 at 3.19 Å), 6 Ga (4 at 2.90 and 2 at 3.02 Å) and 1 Mg at 3.30 Å", "Zn1": "5 Zn (1 at 2.50 and 4 at 3.11 Å), 4 Ga (2 at 2.52 and 2 at 2.67 Å) and 2 Mg at 3.19 Å", "Zn2": "4 Ga (1 at 2.49, 2 at 2.69 and 1 at 2.73 Å), 4 Zn (2 at 2.66 and 2 at 3.11 Å) and 3 Mg (1 at 2.88 and 2 at 3.08 Å)", "Ga1": "4 Zn (2 at 2.49 and 2 at 2.52 Å), 1 Ga at 2.50 Å and 4 Mg at 2.90 Å", "Ga2": "8 Zn (2 at 2.67, 4 at 2.69 and 2 at 2.73 Å) and 2 Mg at 3.02 Å"}, "lowest_mixture_of_other_formulas": [{"formula": "Mg2Zn11", "space_group": "Pm-3", "share_of_atoms": 0.591, "formation_energy_eV_per_atom": -0.084, "structure_is_from": "the Materials Project"}, {"formula": "Mg2Ga5", "space_group": "I4/mmm", "share_of_atoms": 0.265, "formation_energy_eV_per_atom": -0.137, "structure_is_from": "the Materials Project"}, {"formula": "Ga", "share_of_atoms": 0.144}], "energy_above_that_mixture_meV_per_atom": 36}, "notes_on_the_results": {"notes": ["The relaxed crystal is itself among the listed phases, one from Alexandria.", "No lower state came from starting with parallel spins."]}, "run_times": {"relaxation_and_ground_state": ["The learned potential PET-MAD, first guess at the structure, which DFT may not use (12 atoms): 9 s on 4 vCPUs (AMD EPYC).", "r²SCAN single point, 5 runs (12 atoms): from 9 s (144 k-points, light settings) to 18 s (432 k-points) on 4 vCPUs, summing to 73 s.", "r²SCAN relaxation (12 atoms, 189 k-points, 5 steps): 15 s on 4 vCPUs (Intel Xeon 6975P-C).", "r²SCAN relaxation (12 atoms, 432 k-points, 7 steps): 29 s on 16 vCPUs (AMD EPYC).", "r²SCAN single point with band energies (12 atoms, 288 k-points, bands at 193 k-points): 26 s on 4 vCPUs (AMD EPYC 9R45).", "Together these used 16 vCPU-minutes."]}}